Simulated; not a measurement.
{"formula": "NiRuF5", "space_group": "C2/c", "property": "Bader charges", "method": {"name": "r²SCAN+U (U = 2.4 eV on Ni), with Bader's analysis of the density", "program": "our DFT code", "known_error": "In our tests on over 100 crystals, our DFT code's and VASP's mean charges of an element differed by 0.01 e in the median, and by about 0.3 e at most, in perchlorates, where our DFT code's match a calculation with all the electrons."}, "notes": ["A Bader charge is not an oxidation state: in a salt it's usually smaller, and in an alloy it also counts how the atoms share the space.", "Our own script averages the atoms' charges, and gives any maximum of the density on a bond between two like atoms of a non-metal or metalloid to those atoms.", "The remaining notes are on the crystal's structure and ground state.", "r²SCAN+U can choose the wrong magnetic order, or give one to a crystal that really has none."], "caution": "The crystal's structure or ground state is in some doubt; see the notes after the results.", "structure": {"cell": {"a": 7.83, "b": 6.932, "c": 7.922, "beta": 116.93}, "sites": [["Ni", "4e", 0, 0.0954, 0.25], ["Ru", "4c", 0.25, 0.25, 0], ["F", "4e", 0, 0.7916, 0.25], ["F", "8f", 0.1097, 0.2862, 0.15], ["F", "8f", 0.2105, 0.0317, 0.4992]], "relaxed_in": "r²SCAN+U (U = 2.4 eV on Ni)", "starting_structure": "a calculated one from the Alexandria database"}, "values": {"mean_charges_e": {"Ni": 1.51, "Ru": 1.83, "F": -0.67}, "mean_basin_volumes_Å3": {"Ni": 10.3, "Ru": 13.1, "F": 14.3}}, "ground_state": {"method": "r²SCAN+U", "program": "our DFT code", "energy_above_hull_meV_per_atom": 172, "magnetic_order": "antiferromagnetic", "kind_of_order_is_decided_in_this_method": false}, "notes_on_the_results": {"notes": ["The remaining notes are on the crystal's structure and ground state.", "The magnetic order is undecided, since the lowest states are too close to rank with confidence.", "The crystal has moments on Ru, which has no U, and in our tests on such compounds the gap in r²SCAN+U was typically a third of HSE06's.", "The ground state leaves out spin–orbit coupling, which is strong on Ru, and can change or remove the moments, and with them the order and any gap."]}, "run_times": {"this_property": ["Our DFT code, r²SCAN+U single point with Bader charges (28 atoms, 96 k-points, spin-polarised): 81 s on 16 vCPUs (AMD EPYC)."]}}